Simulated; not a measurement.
{"formula": "Cd(NH3)2B6O10N2H6", "space_group": "Fdd2", "property": "spin–orbit splittings at the band edges", "method": {"name": "r²SCAN with spin–orbit coupling", "program": "dft", "known_error": "In our tests on 11 semiconductors with no atom heavier than tellurium, r²SCAN's split-off energies were typically 5% under the measured ones (in Carrier and Wei, arXiv:cond-mat/0403409), while its gaps are usually too narrow, and its spin splittings have had only one test against measurement (Sakano et al., arXiv:1205.3005)."}, "notes": ["The bands, and so the gap, were made self-consistent with spin–orbit coupling, with no atom moved.", "The remaining notes are on the crystal's structure and ground state.", "The gap in r²SCAN+rVV10 is typically 20 to 30% too narrow, by our tests."], "values": {"r²SCAN_gap_without_the_coupling_eV": 4.93, "r²SCAN_gap_with_the_coupling_eV": 4.93, "valence_top_at": "Γ", "conduction_bottom_at": "Γ", "valence_spin_splitting_meV": 0, "valence_spin_splitting_coefficient_α_eV_Å": "under 0.05", "conduction_spin_splitting_meV": 0, "conduction_spin_splitting_coefficient_α_eV_Å": "under 0.05"}, "structure": {"cell": {"a": 9.636, "b": 23.421, "c": 8.816}, "sites": [["Cd", "8a", 0, 0, 0.0055], ["B", "16b", 0.0237, 0.0694, 0.7021], ["B", "16b", 0.0474, 0.24, 0.9942], ["B", "16b", 0.0923, 0.2758, 0.7367], ["O", "16b", 0, 0.2514, 0.8362], ["O", "16b", 0.0486, 0.0577, 0.5403], ["O", "16b", 0.0775, 0.2703, 0.5839], ["O", "16b", 0.1186, 0.4379, 0.2497], ["O", "16b", 0.1225, 0.0395, 0.8003], ["N", "16b", 0.0073, 0.416, 0.6354], ["N", "16b", 0.0501, 0.1362, 0.7209], ["H", "16b", 0.0169, 0.3385, 0.1586], ["H", "16b", 0.0371, 0.1204, 0.0923], ["H", "16b", 0.042, 0.1501, 0.8312], ["H", "16b", 0.0464, 0.0713, 0.23], ["H", "16b", 0.1018, 0.3992, 0.943], ["H", "16b", 0.1063, 0.4067, 0.6656]], "relaxed_in": "r²SCAN+rVV10", "starting_structure": "a calculated one from the Materials Project"}, "ground_state": {"method": "r²SCAN+rVV10", "program": "dft", "energy_above_hull_meV_per_atom": 0, "magnetic_order": "none"}, "notes_on_the_results": {"notes": ["Without the coupling, neither edge is a threefold level that lies clear of the other bands, so no split-off energy is given.", "Spins at the valence edge: the band's two branches lie within 1 meV of each other. Near Γ they have no splitting that is linear in k, or one with a coefficient under 0.05 eV Å. The fit gives about 0.008, which is too small to be resolved here.", "Spins at the conduction edge: the band's two branches lie within 1 meV of each other. Near Γ they have no splitting that is linear in k, or one with a coefficient under 0.05 eV Å."]}, "run_times": {"this_property": ["r²SCAN single point, 2 runs (66 atoms): 15 s (25 k-points) and 31 s (96 k-points) on 16 vCPUs (AMD EPYC).", "r²SCAN single point with band energies, 2 runs (66 atoms, 25 k-points): 16 s (bands at 4 k-points) and 35 s (bands at 43 k-points) on 16 vCPUs (AMD EPYC).", "r²SCAN+SOC single point with band energies (66 atoms, 25 k-points, with a search for the band edges over many further k-points): 2.5 min on 16 vCPUs (AMD EPYC).", "Together these used 65 vCPU-minutes."]}}